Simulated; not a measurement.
{"formula": "BaCa2Zn4", "space_group": "Immm", "property": "plasma frequency and Fermi velocity", "method": {"name": "r²SCAN", "program": "The DFT code and BoltzTraP2 26.3.1", "known_error": "In our tests on 28 metals, its plasma frequencies missed the measured ones by 13% in the median and were mostly too high, most of all in the magnets Fe and FeSn, at 1.7 and 2.6 times the measured."}, "notes": ["BoltzTraP2 interpolated the bands from 484 irreducible k-points. The sums over the Fermi surface are at 300 K, without spin–orbit coupling. The plasma frequency is Drude's, unscreened. All electrons are taken to have one mean free path λ, which isn't calculated. Correlations that make electrons heavier are left out."], "values": {"plasma_frequency_eV": 4.2, "rms_fermi_velocity_1e5_m_per_s": 5.09, "resistivity_times_mean_free_path_1e-16_ohm_m2": 15.5, "lowest_plasma_frequency_eV": 3.58, "highest_plasma_frequency_eV": 4.75, "resistivity_times_mean_free_path_along_best_axis_1e-16_ohm_m2": 12.4, "resistivity_times_mean_free_path_along_worst_axis_1e-16_ohm_m2": 21.9}, "structure": {"cell": {"a": 4.352, "b": 4.399, "c": 19.946}, "sites": [["Ba", "2a", 0, 0, 0], ["Ca", "4j", 0.5, 0, 0.3091], ["Zn", "4i", 0, 0, 0.4229], ["Zn", "4j", 0.5, 0, 0.1432]], "relaxed_in": "r²SCAN", "starting_structure": "a calculated one from the Alexandria database"}, "ground_state": {"method": "r²SCAN", "program": "dft", "energy_above_hull_meV_per_atom": 60, "magnetic_order": "none"}, "notes_on_the_results": {"notes": ["The plasma frequency is 4.75 eV along b, 4.19 along a and 3.58 along c, with a root mean square of 4.20. On their own k-mesh, these sums have 0.71 states per eV and atom at the Fermi level.", "The resistivity times λ is 12.4 × 10⁻¹⁶ Ω m² along b, 14.9 along a and 21.9 along c, with a harmonic mean of 15.5."]}, "run_times": {"this_property": ["r²SCAN single point with band energies (7 atoms, 243 k-points, bands at 82 k-points): 17 s on 4 vCPUs (AMD EPYC).", "r²SCAN single point with band energies, 4 runs (7 atoms, 243 k-points): from 8 s (bands at 192 k-points) to 13 s (bands at 484 k-points) on 16 vCPUs (AMD EPYC), summing to 45 s.", "BoltzTraP2, band interpolation and Boltzmann transport, 3 runs (7 atoms, 7 bands): from 5 s (82 irreducible k-points) to 7 s (484 irreducible k-points) on 4 vCPUs (Intel Xeon), summing to 19 s.", "Together these used 14 vCPU-minutes."]}}